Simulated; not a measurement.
{"formula": "CaFe2Sb2(PO4)6", "space_group": "R-3", "property": "refractive index and optical absorption", "method": {"name": "r²SCAN+U by independent particles, moved to HSE06's gap, without excitons, local fields, phonons or spin–orbit coupling", "program": "dft", "known_error": "We have no test on magnets, and in our tests on 54 other crystals with direct gaps over 1.2 eV, it missed the refractive index measured below the gap by 3% on average."}, "notes": ["In a magnet one shift for all transitions is crude, and those within an ion's own shell, which colour many such crystals, are missing. If p, d or f levels of Sb form a band edge, spin–orbit coupling mixes them, which can brighten a weak or forbidden transition, though not one that parity forbids.", "The onsets share the error of HSE06's gap. In our tests on 44 magnetic insulators of 3d metals, HSE06 missed the measured gap, mostly an edge of absorption, by 0.7 eV on average, and was usually too wide.", "Coordinates of k are in the reciprocal axes of the conventional cell.", "The remaining notes are on the crystal's structure and ground state.", "In our tests on oxides, the gap in r²SCAN with a U missed measured ones by 0.5 eV on average, and was about as often too wide as too narrow.", "r²SCAN+U can choose the wrong magnetic order, or give one to a crystal that really has none."], "values": {"refractive_index_at_long_wavelengths": 1.7, "electronic_permittivity": 2.88, "refractive_index_at_589_nm": 1.72, "refractive_index_at_589_nm_by_polarisation": {"across c": 1.72, "along c": 1.73}, "birefringence_at_long_wavelengths": 0.015, "birefringence_at_589_nm": 0.016, "abbe_number": 36, "onset_of_direct_absorption_at_1_per_μm_eV": 4.45, "onset_above_band_gap_eV": 0.02, "onset_of_direct_absorption_at_10_per_μm_eV": 4.49, "direct_absorption_at_589_nm_per_μm": 0, "efficiency_of_an_ideal_solar_cell_0.5_μm_thick_by_direct_absorption_percent": 0.0}, "structure": {"cell": {"a": 8.283, "c": 22.412}, "sites": [["Ca", "3a", 0, 0, 0], ["Fe", "6c", 0, 0, 0.147], ["Sb", "6c", 0, 0, 0.351], ["P", "18f", 0.0028, 0.2924, 0.7498], ["O", "18f", 0.0087, 0.8055, 0.1928], ["O", "18f", 0.0337, 0.1985, 0.0843], ["O", "18f", 0.0828, 0.2255, 0.6978], ["O", "18f", 0.0873, 0.2219, 0.4008]], "relaxed_in": "r²SCAN+U (U = 2.5 eV on Fe)", "starting_structure": "a calculated one from the Materials Project"}, "ground_state": {"method": "r²SCAN+U", "program": "dft", "energy_above_hull_meV_per_atom": 0, "magnetic_order": "antiferromagnetic"}, "notes_on_the_results": {"notes": ["Every transition is moved up by 1.17 eV, which makes the least direct gap 4.45 eV, as in HSE06. That is also its band gap, to within 0.02 eV.", "The transition across r²SCAN+U's least direct gap, at the zone-boundary point k = (0, 0.5, 1), is weak: its Kane energy 2|p|²/m is 0.04 eV, as a mean over polarisations (0.05 across c and 0.01 along c). No transition at that point up to 3.0 eV higher has a mean Kane energy of 1 eV. But absorption is strong just above that gap, so the transition across the least direct gap doesn't describe the edge.", "The polarisations' onsets lie close together: their spread, from where one reaches 1 per μm to where all do, is 0.01 eV.", "Up to 11 eV, the mean ε₂, smoothed, has peaks of 1.1 at 4.7 eV, 1.2 at 5.6 eV, 1.4 at 6.6 eV and 0.57 at 9.0 eV."]}, "run_times": {"this_property": ["HSE06 single point with band energies (35 atoms, 16 k-points, bands at 3 k-points, spin-polarised): 2.3 min on 16 vCPUs (AMD EPYC).", "r²SCAN+U single point with independent-particle optics, 2 runs (35 atoms, 98 k-points, spin-polarised): 79 s (1 k-point for the optics, 68 empty bands) and 18 min (113 empty bands) on 16 vCPUs (AMD EPYC).", "Together these used 5.7 vCPU-hours."]}}